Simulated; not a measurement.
{"formula": "Mg3Ag3Sn", "space_group": "P6_3/m", "property": "optical response and colour of a metal", "method": {"name": "r²SCAN", "program": "dft", "known_error": "In our tests on 21 metals, its reflectance near 633 nm missed the measured one by 4 percentage points in the median, but by 19 to 28 in copper, TiN and AuAl₂, and in an earlier test by 38 in VN."}, "notes": ["The spectrum is that of independent particles, without local fields or spin–orbit coupling. The free electrons' damping isn't calculated, but taken as 0.1 eV. The transitions between bands are smeared by 0.1 eV, and their lifetimes, which would smooth peaks and dips, are left out.", "A reflectance is a flat surface's at normal incidence, and the colour is that of its mirror reflection in daylight. They and ε are means over polarisations. The film is free-standing and has that mean ε, and the sunlight is AM1.5G. The sphere is far smaller than the wavelength, and a value for a range is a mean over photon energy.", "r²SCAN puts the filled d bands of Ag too high, so any transitions from them begin too low, in a true metal by some tenths of an eV.", "The lowest plasmon is taken as the first energy at which ε₁ rises through zero with an ε₂ under 2, or under 5 if that zero is sharp. The strongest peak of energy loss can lie far higher. Over 8 eV ε₁ often grazes zero, so the plasmon can be many eV wide, and another zero could have counted. Its energy hasn't been tested against measurement."], "structure": {"cell": {"a": 8.115, "c": 4.786}, "sites": [["Mg", "6h", 0.4434, 0.0914, 0.25], ["Ag", "6h", 0.0446, 0.816, 0.25], ["Sn", "2c", "1/3", "2/3", 0.25]], "relaxed_in": "r²SCAN", "starting_structure": "a calculated one from the Alexandria database"}, "values": {"unscreened_plasma_energy_of_free_electrons_eV": 5.04, "least_unscreened_plasma_energy_over_polarisations_eV": 4.93, "polarisation_of_plasmon_and_onset": "none, as they are those of the mean ε", "lowest_plasmon_eV": 10.45, "interband_onset_eV": null, "reflectance_percent": {"450 nm": 75, "550 nm": 76, "633 nm": 75, "650 nm": 75}, "permittivity_at_633_nm": {"ε1": -21, "ε2": 26}, "interband_ε2": {"0.5 eV": 110, "0.75 eV": 70, "1 eV": 52, "1.25 eV": 43, "1.5 eV": 41, "2 eV": 25, "3 eV": 8.6, "5 eV": 2.5}, "plasmonic_quality_−ε1/ε2_at_633_nm": 0.8, "colour_CIELAB": {"L*": 90, "a*": -1, "b*": 0, "C*": 1}, "sunlight_absorbed_by_an_opaque_piece_percent": 25, "daylight_through_a_10_nm_film_percent": 16, "width_of_hyperbolic_range_eV": 0.0, "absorption_of_a_small_sphere_in_water_um2_per_um3": {"400 to 700 nm": 10, "700 to 1350 nm": 3.0}, "mean_interband_ε2_from_800_to_2500_nm": 58}, "ground_state": {"method": "r²SCAN", "program": "dft", "energy_above_hull_meV_per_atom": 60, "magnetic_order": "none"}, "notes_on_the_results": {"notes": ["The free electrons' plasma energy is 5.04 eV (4.9 across c and 5.2 along c). With the transitions between bands, the lowest plasmon lies at 10.45 eV, where the mean ε₁ rises through zero and ε₂, with the free electrons' part, is 0.86.", "The mean ε₂ of the transitions between bands is already over 1 at 0.3 eV, the lowest energy that is looked at, so no onset is given. A clear window, in which it stays under 1 just above the plasmon, is looked for only where the plasmon lies under 5 eV.", "At 633 nm, depending on the polarisation, it reflects 77% across c and 72% along c, a contrast of 5 points.", "The absorption of a small sphere of it in water has no strong, clear peak between 0.5 and 5 eV, but rises to 209 μm² per μm³ by 5 eV. The sphere's plasmon needs ε₁ near −3.5 and a small ε₂."]}, "run_times": {"this_property": ["r²SCAN single point with independent-particle optics (14 atoms, 243 k-points, 181 bands, k·p interpolation between the k-points): 54 s on 4 vCPUs (AMD EPYC)."]}}